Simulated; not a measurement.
{"formula": "Ag2Zn7", "space_group": "Cmcm", "property": "orbital make-up of the electronic states", "method": {"name": "r²SCAN, with Löwdin's projections of the states", "program": "our DFT code", "known_error": "In our tests on 61 crystals, our DFT code and VASP agreed within 0.05 eV on a centre and 1 point on a share nine times in ten, but another choice of orbitals often changes a share by 10 to 60% of itself, and typically moves a centre by 0.1 eV, or by 0.3 for an early metal's d and 0.7 for a metal's p."}, "notes": ["Our DFT code projects the states on free atoms' orbitals, made orthogonal by Löwdin's method, and our own script averages over energy, so counts and shares are approximate.", "A shell's centre is the mean energy of the middle 80% of its filled states, over all its element's atoms, and its marks are the means around their 10% and 90% points. Its count includes its share of the bonds, so a formally empty shell has one too.", "In our tests against measurement (in arXiv:1505.05245 and arXiv:2007.11150), r²SCAN put the d states of Zn and Cd 1.6 to 3.2 eV too high.", "Energies are from the Fermi level, and states are counted down to −12 eV, or −17 for Zn 3d. A shell may have gaps between its marks, so its centre is a mean and needn't be a level. Weight in a distant band can pull a mark far out, and the centre too.", "Densities of states are of both spins, and are converged to about 5%, except beside narrow peaks and in dips. Those at the Fermi level are averaged over about 0.1 eV, so beside a steep edge they take in its tail."], "caution": "Some of these results are doubtful; see the notes after them.", "values": {"filled_shells": {"Ag 4d": {"electrons_per_atom": 9.9, "centre_eV": -5.56, "lower_mark_eV": -7.1, "upper_mark_eV": -4.5}, "Zn 3d": {"electrons_per_atom": 10.0, "centre_eV": -7.92, "lower_mark_eV": -8.5, "upper_mark_eV": -7.3}}, "states_at_the_fermi_level_per_eV_per_atom": 0.19, "mean_states_per_eV_per_atom_in_ranges_from_the_fermi_level": {"−1.5 to 0 eV": 0.25, "−0.3 to 0 eV": 0.22, "0 to 0.3 eV": 0.16, "0 to 1.5 eV": 0.2}, "shares_at_the_fermi_level_percent": {"Ag 4d": 3, "Zn 3d": 2, "the rest": 95}, "states_at_the_fermi_level_per_eV_per_atom_of_its_element": {"Ag 4d": 0.028, "Zn 3d": 0.004}}, "structure": {"cell": {"a": 8.423, "b": 4.831, "c": 13.016}, "sites": [["Ag", "8f", 0, 0.1768, 0.0884], ["Zn", "4c", 0, 0.8162, 0.25], ["Zn", "8g", 0.1781, 0.3479, 0.25], ["Zn", "16h", 0.1688, 0.3305, 0.5833]], "relaxed_in": "r²SCAN", "starting_structure": "a calculated one from the Open Quantum Materials Database"}, "ground_state": {"method": "r²SCAN", "program": "our DFT code", "energy_above_hull_meV_per_atom": 0, "magnetic_order": "none"}, "notes_on_the_results": {"notes": ["Within 1.5 eV of the Fermi level the density of states, per eV and atom and averaged over about 0.1 eV, is highest (0.32) at the lower end of that range. Within 1.5 eV of the Fermi level it is lowest (0.15) at +0.50 eV.", "The rest of the states lies in shells that aren't named, such as most elements' outer s, or in no orbital, as between the atoms. At the Fermi level it is so large that the named shells are a poor description. Most metals' empty p shells aren't projected on, so their neighbours' counts and shares take in part of that weight.", "The remaining notes are on the crystal's structure and ground state.", "The crystal's relaxation moved far from the starting structure."]}, "run_times": {"this_property": ["Our DFT code, r²SCAN single point with density of states (18 atoms, 243 k-points, 1,280-point k-mesh for the density of states): 42 s on 16 vCPUs (AMD EPYC)."]}}